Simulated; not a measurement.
{"formula": "Na2Ag2HgCl6", "space_group": "C2/m", "property": "band gap", "method": {"name": "HSE06, without phonons or spin–orbit coupling, but for the values that name the coupling", "program": "dft", "known_error": "In our tests on 80 compounds of Cu or Ag, HSE06 missed the measured gap by 0.35 eV on average, and was usually too narrow."}, "notes": ["HSE06's band edges were sought on its k-mesh, at points where the ground state's bands lie at or near their edges, and where its own levels pointed to a narrower gap. So a place that symmetry doesn't fix is usually taken from those bands, and is only rough.", "The change that spin–orbit coupling makes to the gap is from HSE06 made self-consistent with it.", "Coordinates of k are in the reciprocal axes of the conventional cell."], "values": {"band_gap_eV": 2.93, "gap_type": "indirect", "valence_top_at": "near k = (0.46, 0.02, 0.31)", "conduction_bottom_at": "Γ", "least_direct_gap_eV": 3.09, "least_direct_gap_at": "Γ", "band_gap_with_spin_orbit_eV": 2.91, "least_direct_gap_with_spin_orbit_eV": 3.06}, "structure": {"cell": {"a": 6.768, "b": 11.826, "c": 6.648, "beta": 108.89}, "sites": [["Na", "4g", 0, 0.3346, 0], ["Ag", "4h", 0, 0.1724, 0.5], ["Hg", "2a", 0, 0, 0], ["Cl", "4i", 0.2356, 0, 0.7594], ["Cl", "8j", 0.2408, 0.167, 0.2491]], "relaxed_in": "r²SCAN+rVV10", "starting_structure": "a calculated one from the Alexandria database"}, "ground_state": {"method": "r²SCAN+rVV10", "program": "dft", "energy_above_hull_meV_per_atom": 19, "band_gap_eV": 1.96, "band_gap_with_spin_orbit_eV": 1.94, "magnetic_order": "none"}, "run_times": {"this_property": ["HSE06 single point with band energies, 2 runs (11 atoms): 9 s (36 k-points, bands at 5 k-points) and 9 s (20 k-points, bands at 1 k-point) on 16 vCPUs.", "HSE06+SOC single point with band energies (11 atoms, 20 k-points, bands at 1 k-point): 83 s on 16 vCPUs (Intel Xeon).", "Together these used 27 vCPU-minutes."]}}